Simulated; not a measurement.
{"step": "Rh(MeCp)(chd)* → Rh(chd)* + (MeCp)*", "abbreviations": {"MeCp": "methylcyclopentadienyl, C6H7", "chd": "1,3-cyclohexadiene, C6H8"}, "face": "Rh(111)", "about": "Part of a network of reactions for the thermal atomic layer deposition of Rh on itself. The slab was cut from the crystal at rev-vdW-DF2's lattice (a = 3.811 Å), and is 6.6 Å thick, with its lowest 50% of atoms held. In rev-vdW-DF2's tests of this slab with Cl, CO and an adatom, a finer k-mesh than the energies' moved an energy of adsorption by up to 0.01 eV (0.6%), a wider cell (where the site was the same) by 0.04 eV (2.1%), and more held layers by 0.06 eV (3.0%), where the percentages are of those energies' mean size. The clean slab has no moment in rev-vdW-DF2, but r²SCAN+rVV10 has a magnetic state that is 3 meV an atom lower, which isn't used.", "method": "Plane-wave PAW DFT in our DFT code. rev-vdW-DF2 made the structures and vibrations, from starts that learned potentials proposed, and r²SCAN+rVV10, optB88-vdW and RPBE are single points on those structures. optB88-vdW is close kin to rev-vdW-DF2, so their agreement shows little, and RPBE has no dispersion, so it binds large fragments too weakly. A star marks what is adsorbed. Each fragment is alone in its cell on a clean face, where a film that grows is crowded and rough. Energies are electronic, with no zero-point energy unless they say so. The slab is Rh100, with its lowest 50 atoms held, in a cell of 1.57 nm² by 27.5 Å, with a dipole correction. Its k-mesh is 2×2 shifted for structures and 3×3 for energies, which are extrapolated from a Gaussian smearing of 0.2 eV. Each energy had a search for lower electronic states. rev-vdW-DF2's also tested for a magnet, and the other methods have spin only where it found one. Wavenumbers are with the slab held still, so by the reduced mass the stretch of a bond to one of its atoms is too low, by up to about half where that atom is much the lighter. Reactants and products are each at their lowest found, and apart, from runs that aren't among those timed here. For a metal complex that any cycle doses, a whole silane, H2, O2, O3 and N2O, that is only among the forms in which it lands from the gas. Free molecules and solids were relaxed in rev-vdW-DF2 too, in cells and meshes of their own, and each method has one cutoff for them and the slab. Atoms count as bonded within 1.22 times the sum of their covalent radii plus 0.1 Å, and hollows of different stacking aren't told apart.", "search": "The learned potential PET-MAD began 32 scans, and refined the lowest, which it also tried at 24 other places. Another learned potential climbed from 32 copies of the lowest tops. DFT tried 4 of the lowest paths, and a lower one may exist. Moves between sites and conformers are taken to be faster than the step. One calculator jumped between all these structures, which is the likely cause of any warning on its trajectory's energy.", "known_errors": ["Against 15 barriers of small molecules on Ru, Rh, Ir and NiAl, derived from measurements (three are those of functionals that match molecular beams, one of them RPBE), the mean absolute error was 0.41 eV (46% of the mean size) in rev-vdW-DF2, 0.50 (55%) in r²SCAN+rVV10, 0.35 (39%) in optB88-vdW and 0.16 (18%) in RPBE. On average rev-vdW-DF2 put the 7 from the gas 0.56 eV (77%) too low, the 5 splittings on the surface 0.29 eV (31%) too low and the 3 recombinations 0.28 eV (22%) too high. In rev-vdW-DF2, 29 differences between them of over 0.2 eV (0.87 on average) were 58% off, and 86% had the right sign. So rev-vdW-DF2 missed our pass mark (0.2 eV and 25%, with differences under 50% off and 85% right in sign). RPBE met it. Trends between faces are barely tested. No measured case had a halogen, a precursor or a large ligand, or was on Mo or a silicide.", "In all 26 whole reactions that were checked against tabulated enthalpies (of metal halides, carbonyls and RuO₄), all four methods put the way from the gaseous precursor to the film too far uphill, by a mean 1.6 to 1.9 eV a molecule (47% to 57% of the mean size). Their spread doesn't show this error, and how it's shared among the steps is unknown.", "A random 162 steps were searched again on PET-MAD alone, about three times as hard and from another seed. In rev-vdW-DF2 its top was over 0.1 eV lower (about 14% of a typical barrier) in 24, and that much higher in 11. Only 10 of the lower ones were converged saddles that lead to the products, and those were at most 0.5 eV lower.", "As a test of the program alone, VASP made r²SCAN+rVV10 single points on the same structures for 1099 steps of smaller fragments without spin. Its barriers differed from our DFT code's by a mean 0.004 eV (0.6% of their mean size), and by at most 0.03."], "outcome": "On the lowest proposed path DFT couldn't converge this step's saddle, so the barrier is only an estimate, which may be too high or too low. The top is no stationary point: DFT relaxed it with its reacting coordinates held where PET-MAD's path was highest, and with springs on any other bond within the adsorbate that was about to part. Its distances from the slab were held too, as a first relaxation slid away from that point or was otherwise unsound. ", "reaction_energy_eV": {"rev-vdW-DF2": -2.11, "r²SCAN+rVV10": -2.26, "optB88-vdW": -2.11, "RPBE": -1.68, "range": "0.58 eV, 28% of their mean size (0.15 eV without RPBE)", "signs": "agree"}, "in_rev-vdW-DF2": {"apart": {"Rh(MeCp)(chd)*": "C to 1 Rh (×4)", "Rh(chd)*": "Rh to 3 Rh", "(MeCp)*": "C to 1 Rh (×5)"}, "at_the_top": {"bonds_to_the_slab_Å": {"C6–Rh(s)": [2.21], "C7–Rh(s)": [2.19], "C9–Rh(s)": [2.14], "C11–Rh(s)": [2.28], "C13–Rh(s)": [2.32]}, "own_bonds_Å": {"C2–C6": 1.51, "C6–C7": 1.45, "C7–C9": 1.47, "Rh1–C11": 2.16, "C9–C11": 1.48, "Rh1–C13": 2.21, "C6–C13": 1.48, "C11–C13": 1.48, "Rh1–C15": 2.15, "Rh1–C17": 2.14, "C15–C17": 1.43, "Rh1–C19": 2.1, "C17–C19": 1.44, "C19–C21": 1.51, "C21–C24": 1.54, "Rh1–C27": 2.12, "C15–C27": 1.44, "C24–C27": 1.51}, "bader_charge_e": 0.12, "bader_charges_e": {"Rh1": 0.41, "C2": 0.02, "C6": -0.07, "C7": -0.1, "C9": -0.11, "C11": -0.2, "C13": -0.2, "C15": -0.09, "C17": -0.08, "C19": -0.05, "C21": 0.05, "C24": 0.05, "C27": -0.06}, "work_function_eV": {"clean": 5.42, "with_it": 3.88}, "d_band_centre_of_the_bonded_atoms_when_clean_eV": -1.77, "largest_move_of_a_slab_atom_Å": 0.21}}, "notes": ["Rh(MeCp)(chd)* is taken as it lands from the gas, with no full bond from its Rh to the slab. A form with one may be much lower, and may be the one in which it lands on another face.", "Whatever has over nine atoms other than H is in a wider cell than the rest. Each energy is taken against its own cell's clean slab.", "In RPBE the reactant lies above the free molecule at this structure, so that method's rates here mean little."], "run_times": ["a search for a fragment's poses with the learned potential PET-MAD (128 atoms): 1,132 s on 16 vCPUs (AMD EPYC).", "a search for a step's saddles with the learned potential PET-MAD (128 atoms): 2,996 s on 16 vCPUs (AMD EPYC).", "rev-vdW-DF2 search for a saddle and its ends in our DFT code, with the learned potential PET-MAD choosing the steps (128 atoms): 5,127 s on 16 vCPUs (AMD EPYC).", "rev-vdW-DF2 relaxation of a slab in our DFT code (100 atoms): 59 s on 16 vCPUs (AMD EPYC).", "rev-vdW-DF2 single point on a slab in our DFT code, with a search for lower electronic states, 3 runs (100 to 128 atoms): 39 to 1,028 s each on 16 vCPUs (AMD EPYC).", "r²SCAN+rVV10 single point on a slab in our DFT code, with a search for lower electronic states, 2 runs (100 to 128 atoms): 298 to 406 s each on 16 vCPUs (AMD EPYC).", "optB88-vdW single point on a slab in our DFT code, with a search for lower electronic states, 2 runs (100 to 128 atoms): 86 to 137 s each on 16 vCPUs (AMD EPYC).", "RPBE single point on a slab in our DFT code, with a search for lower electronic states, 2 runs (100 to 128 atoms): 68 to 88 s each on 16 vCPUs (AMD EPYC).", "searches for saddles and their ends with a learned potential, and not DFT (128 atoms): 13 s on one shared H100.", "rev-vdW-DF2 relaxation of a held top in our DFT code, with the learned potential PET-MAD choosing the steps (128 atoms): 167 s on 16 vCPUs (AMD EPYC).", "rev-vdW-DF2 force constants of an adsorbate by finite differences in our DFT code, 5 runs (128 atoms): 1,575 to 5,706 s each on 16 vCPUs (Intel Xeon)."]}